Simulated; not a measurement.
{"formula": "Ag2MgGeO4", "space_group": "I-4", "property": "dielectric response", "method": {"name": "r²SCAN perturbation theory, at 0 K", "program": "dft", "known_error": "In our tests against measurements, in r²SCAN, electronic permittivities under 5, in transition metals' compounds, were typically 10% off (4 crystals), and static ones under 20 were 4% off (85, mostly measured at room temperature)."}, "notes": ["In our tests on crystals that have gaps under 1.5 eV and no Pb or Bi, the electronic permittivity was up to 40% off.", "The indices and the reflectance, at normal incidence, hold well below the gap and above the vibrations, and the polarisability is by Clausius and Mossotti's relation. A single permittivity is a mean over directions, and the single index and the reflectance follow from the mean electronic permittivity. The principal indices are listed lowest first, and the birefringence is their spread.", "Tensors have x along a and y in the plane of a and b, and a Born tensor is that of the atom at its site's listed position, with a row for each direction of the field. An element's sites are numbered in the structure's order.", "The listed frequencies are harmonic, at Γ and transverse, with each degenerate set given once. Stability away from Γ wasn't calculated.", "The static permittivity is for a cell that keeps its shape, so it leaves out any part from a piezoelectric strain.", "The remaining notes are on the crystal's structure and ground state.", "r²SCAN puts Cu's and Ag's filled d levels too high, so such a compound's gap is typically 0.8 to 1.5 eV too narrow, and can close."], "caution": "Some of these results are doubtful; see the notes after them.", "structure": {"cell": {"a": 5.054, "c": 8.599}, "sites": [["Ag", "2a", 0, 0, 0], ["Ag", "2c", 0, 0.5, 0.25], ["Mg", "2b", 0, 0, 0.5], ["Ge", "2d", 0, 0.5, 0.75], ["O", "8g", 0.1624, 0.2665, 0.6324]], "relaxed_in": "r²SCAN", "starting_structure": "a calculated one from the Alexandria database"}, "values": {"static_permittivity": 9.71, "electronic_permittivity": 4.13, "ionic_permittivity": 5.59, "refractive_index": 2.03, "principal_refractive_indices": [2.0, 2.048, 2.048], "birefringence": 0.048, "reflectance_below_the_gap": 0.116, "electronic_polarisability_Å3_per_formula_unit": 13.4, "static_permittivity_tensor": [[8.39, 0, 0], [0, 8.39, 0], [0, 0, 12.4]], "electronic_permittivity_tensor": [[4.19, 0, 0], [0, 4.19, 0], [0, 0, 4.0]], "born_charges_e": [{"site": "Ag1", "mean": 1.29, "tensor": [[1.28, 0.08, 0], [-0.08, 1.28, 0], [0, 0, 1.3]]}, {"site": "Ag2", "mean": 1.33, "tensor": [[1.52, 0.08, 0], [-0.08, 1.52, 0], [0, 0, 0.97]]}, {"site": "Mg", "mean": 2.02, "tensor": [[1.98, -0.09, 0], [0.09, 1.98, 0], [0, 0, 2.09]]}, {"site": "Ge", "mean": 3.17, "tensor": [[3.22, -0.38, 0], [0.38, 3.22, 0], [0, 0, 3.07]]}, {"site": "O", "mean": -1.95, "tensor": [[-1.93, 0.33, 0.28], [0.18, -2.07, -0.27], [0.21, -0.22, -1.86]]}], "infrared_active_frequencies_cm-1": [45, 50, 70, 134, 229, 306, 310, 335, 475, 479, 731, 737], "permittivity_that_each_adds": [0.42, 0.03, 1.35, 0.94, 0.33, 0.43, 0.81, 0.02, 0.77, 0.01, 0.17, 0.3], "other_optical_frequencies_cm-1": [337, 403, 771], "highest_polar_longitudinal_frequency_cm-1": 786}, "ground_state": {"method": "r²SCAN", "program": "dft", "energy_above_hull_meV_per_atom": 42, "magnetic_order": "none"}, "notes_on_the_results": {"notes": ["The k-mesh may be coarse for the vibrations. It wasn't refined further, since a small error in their forces would change the static permittivity by under 4%.", "The least direct gap is only 1.00 eV in r²SCAN, whose gaps are usually too narrow, so the electronic permittivity and the figures that follow from it may be too large. In our tests r²SCAN's ε∞ was 7% above measurement in GaAs, but 29% in Cu₂O, whose band edge has d states.", "Of the 5.59 that the ions add to the mean permittivity, 1.35 comes from the vibration at 70 cm⁻¹ (kinetic energy 53% Ag, 19% Ge and 18% O), 0.94 from that at 134 cm⁻¹ (43% Ag, 29% Ge and 19% O) and 0.81 from that at 310 cm⁻¹ (76% O and 19% Mg). The lowest vibration that adds 0.1 or more is at 45 cm⁻¹ (88% Ag), and adds 0.42. The polar vibrations' mean frequency, weighted by what each adds and taken over inverse squares, is 98 cm⁻¹.", "The lowest optical vibration's kinetic energy is 88% Ag, and the highest one's 100% O."]}, "run_times": {"this_property": ["r²SCAN DFPT Γ-point phonons, permittivity and Born charges with their ground state (8 atoms, 6×6×6 k-mesh, further k-points of its own for the field's response): 1.9 min on 4 vCPUs (AMD EPYC 9R45)."]}}